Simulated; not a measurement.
{"formula": "NiCu2Zn5", "space_group": "I4/mmm", "property": "surface energy and work function", "of": {"face": "(1 0 1)", "termination": "half a plane of Zn, with Zn at 0.46 Å and Cu at 0.91 Å beneath it as cut"}, "method": {"name": "r²SCAN on a slab", "program": "dft", "known_error": "In our r²SCAN tests, work functions were 0.2 eV too low on average and up to 0.7 (37 faces of 16 crystals), and five elements' mean surface energies within 21% of measurement; compounds' are untested."}, "notes": ["The slab has no spin, so any moment that Ni would take up at the face is left out.", "The surface stress is rough: in our test on one face of a metal, it went from 0.8 to 1.9 N/m with the mesh and the thickness.", "The cut leaves half of one plane on each side, and a face that ends in a whole plane can have very different values.", "The cut breaks 29.1 Zn–Zn (2.59 to 2.66 Å), 14.5 Cu–Zn (2.55 to 2.59 Å), 14.5 Ni–Zn (2.59 to 2.66 Å) and 7.3 Cu–Cu (2.66 Å) bonds per nm², for the two new faces together.", "The slab is bare and stoichiometric. A learned potential (PET-OMat) chose its cut and starting positions, from which r²SCAN relaxed it. A reconstruction may have been missed, and no other thickness was tried."], "values": {"surface_energy_J_per_m2": 1.47, "work_function_eV": 4.31, "tensile_surface_stress_averaged_over_directions_N_per_m": 1.4, "outer_atoms_move_out_from_slab_middle_A": {"Zn": -0.23}}, "structure": {"cell": {"a": 3.759, "c": 14.16}, "sites": [["Ni", "2a", 0, 0, 0], ["Cu", "4e", 0, 0, 0.2481], ["Zn", "2b", 0, 0, 0.5], ["Zn", "8g", 0, 0.5, 0.1263]], "relaxed_in": "r²SCAN", "starting_structure": "a calculated one from the Alexandria database", "slab": {"atoms": 48, "thickness_A": 10.9, "surface_cell": {"a": 7.52, "b": 7.56, "gamma": 104.4}}}, "ground_state": {"method": "r²SCAN", "program": "dft", "energy_above_hull_meV_per_atom": 28, "magnetic_order": "none"}, "notes_on_the_results": {"notes": ["Another cut of this face gives 1.5 J/m², as the mean of its two sides."]}, "run_times": {"this_property": ["The learned potential PET-OMat, first guess at the structure, which DFT may not use (8 atoms): 12 s on 4 vCPUs (AMD EPYC).", "The learned potential PET-OMat, screening and relaxations of candidate slabs, 3 runs (at most 112 atoms): from 34 s (1 face) to 3.0 min (14 faces) on 16 vCPUs (AMD EPYC), summing to 4.6 min.", "r²SCAN relaxation in a fixed cell, 5 runs (cell with vacuum): from 19 s (16 atoms, 100 k-points, 5 steps) to 2.5 min (24 atoms, 50 k-points, 4 steps) on 16 vCPUs (Intel Xeon), summing to 8.2 min.", "r²SCAN single point, 7 runs: from 50 s (24 atoms, 120 k-points, cell with vacuum) to 3.5 min (48 atoms, 64 k-points, cell with vacuum) on 16 vCPUs, summing to 11 min.", "r²SCAN single point, 3 runs: from 72 s (16 atoms, 225 k-points, cell with vacuum) to 1.7 min (8 atoms, 2,160 k-points) on 4 vCPUs (Intel Xeon), summing to 4.3 min.", "Together these used 6.7 vCPU-hours.", "These runs were for 5 cuts of its faces together."]}}